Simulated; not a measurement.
{"formula": "K2Mg(CO3)2", "space_group": "R-3m", "property": "the elastic constants, and the bulk, shear and Young's moduli, in HSE06+D3", "method": {"name": "small strains in HSE06, starting from the crystal as relaxed in HSE06+D3", "program": "dft", "run_in": "HSE06+D3", "as_run": ["The DFT code strained the relaxed crystal in HSE06+D3. Its stresses are corrected for a coarse k-mesh by runs of r²SCAN+rVV10."], "by_quantity": ["bulk modulus: HSE06+D3, Hill's mean"], "in_general": "The crystal is relaxed in HSE06, with D3 dispersion if its ground state is in HSE06+D3 or has layers, chains or molecules, and strained slightly along each independent direction, in its magnetic order. Each cell's atoms are relaxed on a coarse k-mesh, and r²SCAN's change of stress on a fine one corrects for that, except in magnetic, correlated or nearly gapless insulators. The moduli are Hill's means at 0 K. The DFT code relaxes the crystal and each strained cell's atoms, and gives the stresses. Our own scripts combine them and fit the constants."}, "notes": ["The DFT code strained the relaxed crystal in HSE06+D3. Its stresses are corrected for a coarse k-mesh by runs of r²SCAN+rVV10."], "caution": "Some of these results are doubtful; see the notes after them.", "values": {"bulk_modulus_in_HSE06+D3_in_GPa": 67, "shear_modulus_in_HSE06+D3_in_GPa": 29, "Young's_modulus_in_HSE06+D3_in_GPa": 76}, "structure": {"cell": {"a": 5.12, "c": 17.044}, "sites": [["K", "6c", 0, 0, 0.2099], ["Mg", "3a", 0, 0, 0], ["C", "6c", 0, 0, 0.4042], ["O", "18h", 0.1443, 0.8557, 0.5945]], "relaxed_in": "HSE06+D3", "starting_structure": "a calculated one from the Materials Project"}, "notes_on_the_results": {"notes": ["Elastic constants in GPa (atoms relaxed under strains of about 1%, x along a and y in the plane of a and b): C₁₁ = 187, C₁₂ = 58.2, C₁₃ = 32.5, C₃₃ = 67.7, C₄₄ = 10.7, C₁₄ = 0.0.", "A polycrystal, by Hill's mean: bulk modulus 67.1 GPa, shear modulus 29.2 GPa, Young's modulus 76.4 GPa, Poisson's ratio 0.31. The crystal is so anisotropic that the mean is only a rough guide, since Reuss's and Voigt's bounds put the shear modulus between 20.0 and 38.3 GPa.", "Held at HSE06+D3's lattice and not its own, and with its atoms relaxed, r²SCAN+rVV10 gives a bulk modulus of 70.8 GPa and a shear modulus of 25.9 GPa."]}, "run_times": {"this_calculation": ["r²SCAN+rVV10 relaxation in a fixed cell for the elastic constants, 5 runs (11 atoms, 196 k-points): from 6 s (4 steps) to 18 s (6 steps) on 16 vCPUs, summing to 66 s.", "HSE06+D3 relaxation in a fixed cell for the elastic constants, 4 runs (11 atoms, 25 k-points): from 8 s (4 steps) to 20 s (5 steps) on 16 vCPUs, summing to 52 s.", "r²SCAN+rVV10 single point for the elastic constants, 8 runs (11 atoms): from 4 s (25 k-points) to 9 s (196 k-points) on 4 vCPUs (AMD EPYC), summing to 52 s.", "Together these used 35 vCPU-minutes."]}}